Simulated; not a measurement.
{"material": "P6₃/mmc Hf(10-10) on I4₁md NbP(001)", "family": "joints between two conductors", "design": {"substrate": "NbP", "film": "Hf", "fit": 1}, "method": "One abrupt interface between two stoichiometric slabs in vacuum, at 0 K, with the film strained to the substrate. Indices are on the axes of each space group's standard setting. Each crystal was relaxed beforehand in r²SCAN+rVV10 in VASP. The learned potential PET-MAD ranked its faces and endings, and with D3 chose the arrangement, and but for magnetic metals and some other magnets set the film's thinning and inner displacements and each slab's far face, which DFT holds as they are. On earlier builds of our DFT code (PAW, 480 eV, dipole correction), r²SCAN+rVV10 first relaxed up to 6 Å on each side of the interface, and the same atoms of each slab alone, for up to three pairs of endings. The reported pair is the one that then had the highest work of separation less the cost of its two cuts, which is the potential's less what the bare slabs gain in DFT. The (001) of NbP is cut with its metal outermost. Wherever its bare slab's outer plane isn't yet wholly of P, the method starts that slab again with its outer bilayer slid and turned over, so that each Nb lies over an atom of P in the next bilayer, and each P over one of Nb. The film is then joined to the substrate again. PET-MAD, with D3, tries 48 placings of the two relaxed slabs as rigid bodies, and r²SCAN+rVV10 relaxes the best. That cell ends 0.68 J/m² below the first, so it's reported, and its positions from the learned potential are that placing's. In the reported joined cell, NbP's outer plane is wholly of P. The other bare slab is the search's own, and may not be its lowest.", "check_against_measurements": {"summary": "The works were compared with published values for 30 pairs. The 6 pairs of solid elements, whose values rest on estimated surface energies, were 0.27 J/m² off (root mean square), but the 24 of a metal on a carbide, nitride or boride, mostly measured as liquid drops and then raised by 28% (the median by which the solid metals' calculated surface energies exceed their liquids' measured surface tensions), were 1.3 J/m² too high on average, and their differences hardly beat predicting none (1.15 against 1.26 J/m²). The work functions of 41 faces, nearly all of elements, were 0.31 eV off, and 0.11 eV too low on average. Works between other compounds, and the distance, are unchecked. About a fifth of the library was added after this comparison: most of its magnets, ordered alloys and semimetals, every crystal of over 24 atoms, and those with Pr, Nd or a noble gas.", "properties": {"work of separation": {"bar": "missed, with an error in a change of 1.18 J/m², against a bar of 0.45 and 1.44 for predicting no change", "least_change_taken_as_resolved": "1.45 J/m²"}, "contact potential": {"bar": "missed, with an error in a change of 0.41 eV, against a bar of 0.30 and 0.82 for predicting no change", "least_change_taken_as_resolved": "0.45 eV"}}}, "warnings": ["Nothing tests how far the two crystals would react in time, or whether this interface could be grown. Other faces, endings or oxygen contents can give very different values."], "caution": "Some of these results are doubtful; see the notes after them.", "substrate": {"formula": "NbP", "space_group": "I4_1md", "lattice_lengths_A": [3.334, 3.334, 11.399], "face": "(001)", "cells_in_the_ending": 1, "outer_planes_before_relaxing": "Nb, P at 0.9 Å, Nb at 2.8 Å", "on_the_relaxed_bare_face": "each element's outermost atom lies at a depth of 0.0 Å for P and 0.9 Å for Nb", "bare_work_function_eV": 4.58}, "film": {"formula": "Hf", "space_group": "P6_3/mmc", "lattice_lengths_A": [3.183, 3.183, 5.022], "face": "(10-10)", "cells_in_the_ending": 1, "outer_planes_before_relaxing": "Hf, Hf at 0.9 Å, Hf at 2.8 Å", "note": "The lattice lengths are the unstrained crystal's, and the bare levels the strained film's.", "bare_work_function_eV": 4.06}, "fit": "2 cells of Hf(10-10) on 3 of NbP(001), with [1-210] along [010], in 33.4 Å² and 50 atoms; the film is strained by +4.8% and −0.4% in the plane and −1.6% along its normal", "values": {"work_of_separation_J_per_m2": 3.86, "shortest_distance_across_A": 2.56, "contact_potential_eV": -0.52}, "standard_errors": {}, "definitions": {"work_of_separation_J_per_m2": "The energy to part the interface into two relaxed slabs, with the film still strained.", "shortest_distance_across_A": "The shortest distance between an atom of the substrate and one of the film.", "contact_potential_eV": "The film's work function less the substrate's, on the bare faces that join."}, "search": ["the learned potential PET-MAD, with D3's dispersion, relaxed 32 placings, and has a work of separation of 4.70 J/m² for the first joined cell, against its own bare slabs", "NbP ends, before relaxing and in one cell of its face, in Nb, P at 0.9 Å, Nb at 2.8 Å", "Hf ends, before relaxing and in one cell of its face, in Hf, Hf at 0.9 Å, Hf at 2.8 Å"], "other_endings": [], "bonding": "shortest distance across 2.56 Å (Hf–P, the film's atom first); contacts within 1.17 times their covalent radii and 0.7 Å of both atoms' shortest: Hf–P 27.0 per nm² at 2.56–3.17 Å, Hf–Nb 6.0 per nm² at 2.86–3.18 Å", "structure": {"cell_A": [[3.334, 0.0, 0.0], [0.0, 10.003, 0.0], [0.0, 0.0, 40.32]], "symbols": "P Nb P Nb P Nb P Nb P Nb P Nb P Nb P Nb P Nb P Nb P Nb P Nb P Nb P Nb P Nb Hf Hf Hf Hf Hf Hf Hf Hf Hf Hf Hf Hf Hf Hf Hf Hf Hf Hf Hf Hf", "substrate_atoms": 30, "positions_from_the_learned_potential_A": [[1.67, 1.66, 7.43], [0.0, 3.33, 8.31], [0.0, 1.66, 10.25], [1.67, 3.33, 11.21], [0.0, 0.0, 13.1], [1.67, 1.67, 14.04], [1.67, 0.0, 15.94], [0.0, 1.67, 16.83], [0.0, 5.0, 19.53], [1.67, 0.0, 18.66], [1.67, 4.99, 7.43], [0.0, 6.66, 8.31], [0.0, 4.99, 10.25], [1.67, 6.66, 11.21], [0.0, 3.33, 13.1], [1.67, 5.0, 14.04], [1.67, 3.33, 15.94], [0.0, 5.0, 16.83], [0.0, 8.34, 19.53], [1.67, 6.67, 18.66], [1.67, 8.33, 7.43], [0.0, 9.99, 8.31], [0.0, 8.33, 10.25], [1.67, 10.0, 11.21], [0.0, 6.67, 13.1], [1.67, 8.34, 14.04], [1.67, 6.67, 15.94], [3.33, 8.34, 16.83], [0.0, 1.67, 19.53], [1.67, 3.34, 18.66], [3.33, 9.1, 32.89], [1.66, 1.6, 32.09], [1.67, 9.1, 30.29], [3.33, 1.6, 29.45], [0.01, 9.1, 27.57], [1.67, 1.59, 26.73], [1.67, 9.1, 24.82], [0.01, 1.6, 24.01], [0.0, 9.1, 22.17], [1.67, 1.6, 21.39], [3.33, 4.1, 32.89], [1.66, 6.6, 32.09], [1.67, 4.1, 30.29], [3.33, 6.6, 29.45], [0.01, 4.09, 27.57], [1.67, 6.6, 26.73], [1.67, 4.1, 24.82], [0.01, 6.6, 24.01], [0.0, 4.1, 22.17], [1.67, 6.6, 21.39]], "relaxed_positions_A": [[1.67, 1.66, 7.43], [0.0, 3.33, 8.31], [0.0, 1.66, 10.25], [1.67, 3.33, 11.21], [0.0, 0.0, 13.1], [1.67, 1.67, 14.04], [1.67, 0.03, 15.98], [0.0, 1.67, 16.95], [0.0, 5.18, 19.59], [1.67, -0.09, 18.88], [1.67, 4.99, 7.43], [0.0, 6.66, 8.31], [0.0, 4.99, 10.25], [1.67, 6.66, 11.21], [0.0, 3.33, 13.1], [1.67, 5.0, 14.04], [1.67, 3.3, 15.98], [0.0, 4.97, 16.8], [0.0, 8.12, 19.63], [1.67, 6.67, 18.43], [1.67, 8.33, 7.43], [0.0, 9.99, 8.31], [0.0, 8.33, 10.25], [1.67, 10.0, 11.21], [0.0, 6.67, 13.1], [1.67, 8.34, 14.04], [1.67, 6.67, 15.87], [3.33, 8.36, 16.82], [0.0, 1.69, 19.67], [1.67, 3.41, 18.84], [3.32, 9.07, 32.81], [1.66, 1.56, 32.01], [1.66, 9.06, 30.2], [3.33, 1.56, 29.36], [0.0, 9.06, 27.48], [1.67, 1.56, 26.64], [1.67, 9.06, 24.72], [0.0, 1.57, 24.08], [0.0, 9.12, 22.01], [1.67, 1.54, 21.61], [3.32, 4.07, 32.81], [1.66, 6.56, 32.01], [1.66, 4.06, 30.2], [3.33, 6.56, 29.36], [0.0, 4.06, 27.48], [1.67, 6.56, 26.64], [1.67, 4.06, 24.7], [0.0, 6.56, 23.91], [0.0, 3.96, 21.88], [1.67, 6.56, 21.29]], "largest_force_eV_per_A": 0.042}, "notes_on_the_results": {"warnings": ["The joined cell has rearranged, moving an atom of Nb in NbP by 2.1 Å, and another search could end elsewhere.", "Alone, the slab of NbP has rearranged, moving an atom of Nb by 2.0 Å, much as in the joined cell. Its bare levels are that slab's, and the work is measured against it.", "The new slab is one more start, and not a search of the face's reconstructions, and the second joined cell is one more placing. A lower joined cell would have a higher work, and could have another line-up and dipole. The comparison with measurements had each search's own bare slabs and joined cell, so it doesn't test a work that is found this way."]}, "run_times": ["structure search with the learned potential PET-MAD and D3 (50 atoms): 78 s on 16 vCPUs (AMD EPYC).", "r²SCAN+rVV10 relaxation of a slab in our DFT code, 3 runs (20 to 50 atoms): 44 to 514 s each on 16 vCPUs (AMD EPYC, Intel Xeon).", "r²SCAN+rVV10 single point of a slab in our DFT code, 3 runs (20 to 50 atoms): 35 to 223 s each on 16 vCPUs (AMD EPYC, Intel Xeon).", "r²SCAN+rVV10 single point of a slab in our DFT code, 5 runs (20 to 50 atoms): 21 to 210 s each on 8 vCPUs (AMD EPYC, Intel Xeon).", "r²SCAN+rVV10 relaxation of a slab in our DFT code, 2 runs (30 to 50 atoms): 79 to 123 s each on 8 vCPUs (AMD EPYC).", "search of a film's placings with the learned potential PET-MAD and D3 (50 atoms): 45 s on 16 vCPUs (AMD EPYC)."]}